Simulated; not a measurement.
{"formula": "As2Se2S", "space_group": "R3m", "property": "effective masses", "method": {"name": "r²SCAN+rVV10 without spin–orbit coupling or phonons, as the bare bands' conductivity masses, averaged over each edge's carriers at 300 K", "program": "The DFT code and BoltzTraP2 26.3.1", "known_error": "In our tests against HSE06 with spin–orbit coupling, r²SCAN's mean masses were 8% off for the electrons of 12 semiconductors and 13% off for the holes of nine, which were mostly too light."}, "notes": ["A carrier's mass is the harmonic mean over directions.", "The distance to the next band is the least at one k-point, among the states within 0.1 eV of the edge.", "Coordinates of k are in the reciprocal axes of the conventional cell."], "caution": "The crystal's structure or ground state is in some doubt; see the notes after the results.", "values": {"electron_mass_mₑ": 0.21, "electron_masses_by_direction_mₑ": {"in the ab plane": 0.16, "along c": 0.86}, "electron_density_of_states_mass_mₑ": 0.58, "effective_density_of_conduction_states_at_300_K_per_cm3": 1.1e+19, "conduction_bottom_at": "Γ", "distance_to_the_next_conduction_band_eV": 0.21, "hole_mass_mₑ": 0.5, "hole_masses_by_direction_mₑ": {"in the ab plane": 0.54, "along c": 0.43}, "hole_density_of_states_mass_mₑ": 2.3, "effective_density_of_valence_states_at_300_K_per_cm3": 9e+19, "valence_top_at": "near k = (0.18, 0, 1.42)", "distance_to_the_next_valence_band_eV": 0.32}, "structure": {"cell": {"a": 3.719, "c": 27.732}, "sites": [["As", "3a", 0, 0, 0], ["As", "3a", 0, 0, 0.2053], ["Se", "3a", 0, 0, 0.3865], ["Se", "3a", 0, 0, 0.602], ["S", "3a", 0, 0, 0.8248]], "relaxed_in": "r²SCAN+rVV10", "starting_structure": "a calculated one from the Open Quantum Materials Database"}, "ground_state": {"method": "r²SCAN+rVV10", "program": "dft", "energy_above_hull_meV_per_atom": 79, "magnetic_order": "none"}, "notes_on_the_results": {"notes": ["The remaining notes are on the crystal's structure and ground state.", "Another structure of this formula, one from our own calculations in space group P1, lies 77 meV per atom below the crystal.", "At its size, the gap in r²SCAN+rVV10 is typically 20 to 40% too narrow, by our tests, and can be under half the real one."]}, "run_times": {"this_property": ["r²SCAN+rVV10 single point with band energies, 3 runs (5 atoms, 338 k-points): from 9 s (bands at 1 k-point) to 13 s (bands at 72 k-points) on 4 vCPUs (AMD EPYC), summing to 35 s.", "r²SCAN+rVV10 single point with band energies, 4 runs (5 atoms, 338 k-points): from 9 s (bands at 285 k-points) to 13 s (bands at 320 k-points) on 16 vCPUs (AMD EPYC), summing to 42 s.", "BoltzTraP2, band interpolation and Boltzmann transport (5 atoms, 5 bands, 646 irreducible k-points): 46 s on 4 vCPUs (AMD EPYC).", "Together these used 17 vCPU-minutes."]}}